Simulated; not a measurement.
{"formula": "HfIn", "space_group": "P2/m", "property": "plasma frequency and Fermi velocity", "method": {"name": "r²SCAN", "program": "The DFT code and BoltzTraP2 26.3.1", "known_error": "In our tests on 28 metals, its plasma frequencies missed the measured ones by 13% in the median and were mostly too high, most of all in the magnets Fe and FeSn, at 1.7 and 2.6 times the measured."}, "notes": ["BoltzTraP2 interpolated the bands from 1133 irreducible k-points. The sums over the Fermi surface are at 300 K, without spin–orbit coupling. The plasma frequency is Drude's, unscreened. All electrons are taken to have one mean free path λ, which isn't calculated. Correlations that make electrons heavier are left out."], "structure": {"cell": {"a": 5.386, "b": 3.128, "c": 7.862, "beta": 103.2}, "sites": [["Hf", "1a", 0, 0, 0], ["Hf", "2m", 0.2135, 0, 0.6735], ["In", "1e", 0.5, 0.5, 0], ["In", "2n", 0.278, 0.5, 0.3373]], "relaxed_in": "r²SCAN", "starting_structure": "a calculated one from the Alexandria database"}, "values": {"plasma_frequency_eV": 3.89, "rms_fermi_velocity_1e5_m_per_s": 4.19, "resistivity_times_mean_free_path_1e-16_ohm_m2": 14.4, "lowest_plasma_frequency_eV": 3.14, "highest_plasma_frequency_eV": 4.25, "resistivity_times_mean_free_path_along_best_axis_1e-16_ohm_m2": 12.1, "resistivity_times_mean_free_path_along_worst_axis_1e-16_ohm_m2": 22.5}, "ground_state": {"method": "r²SCAN", "program": "dft", "energy_above_hull_meV_per_atom": 60, "magnetic_order": "none"}, "notes_on_the_results": {"notes": ["The plasma frequency is 4.25 eV along b, 4.20 at 4° from c and 3.14 at 4° from the normal to the bc plane, with a root mean square of 3.89. On their own k-mesh, these sums have 0.71 states per eV and atom at the Fermi level.", "The resistivity times λ is 12.1 × 10⁻¹⁶ Ω m² along c, 12.4 along b and 22.5 normal to the bc plane, with a harmonic mean of 14.4.", "The remaining notes are on the crystal's structure and ground state.", "The crystal lies 60 meV per atom above another structure of this formula, one built by analogy with a form of ZrIn, in space group P4/mmm."]}, "run_times": {"this_property": ["r²SCAN single point with band energies (6 atoms, 336 k-points, bands at 162 k-points): 25 s on 4 vCPUs (Intel Xeon).", "r²SCAN single point with band energies, 4 runs (6 atoms, 336 k-points): from 10 s (bands at 320 k-points) to 15 s (bands at 462 k-points) on 16 vCPUs, summing to 47 s.", "BoltzTraP2, band interpolation and Boltzmann transport, 3 runs (6 atoms): from 5 s (4 bands, 162 irreducible k-points) to 8 s (4 bands, 1,133 irreducible k-points) on 4 vCPUs (AMD EPYC), summing to 18 s.", "Together these used 15 vCPU-minutes."]}}